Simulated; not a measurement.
{"title": "Surface group's replacement, on hydroxylated anatase TiO₂(001), with 4.7 terminal OH per nm²: CF₃COOH replaces a surface OH with O₂CCF₃, releasing H₂O", "sort": "surface group's replacement", "process": "Steps of this sort occur in a surface's treatment before or during atomic layer deposition. These molecules and this surface are one of many combinations that were calculated for comparison, and need not be a working process.", "equation": "OH* + CF₃COOH → O₂CCF₃* + H₂O", "notation": "A star marks what is bound to the surface.", "surface": "hydroxylated anatase TiO₂(001), with 4.7 terminal OH per nm²", "molecules": ["CF₃COOH, trifluoroacetic acid", "H₂O, water"], "series": [{"series": "on several surfaces: CF₃COOH replaces a surface OH with O₂CCF₃, releasing H₂O", "what_changes": "the surface", "here": "hydroxylated anatase TiO₂(001), with 4.7 terminal OH per nm²"}, {"series": "on hydroxylated anatase TiO₂(001), with 4.7 terminal OH per nm²: HY replaces a surface OH with Y, releasing H₂O", "what_changes": "the molecule HY", "here": "CF₃COOH"}], "method": {"slab": "The slab was cut from the bulk crystal, with 4 trilayers, of which the lowest 2 are held. Split water has opened every third row of its Ti–O–Ti bridges, at places that were sought with the learned potential PET-MAD and ranked in r²SCAN+rVV10. Its back has the same ending, which is held too. The cell has r²SCAN+rVV10's own lattice constants. The spacing of the opened rows is this cell's, and the slab leaves out the real clean face's reconstruction. One OH in six gives no hydrogen bond. For this record DFT relaxed all but the 63 held atoms of the slab's 126 (Ti₃₆H₁₂O₇₈), in a periodic cell of 11.33 by 11.33 Å at 90° (1.28 nm²) that is 27.5 Å high.", "dft": "Plane-wave PAW DFT in our DFT code, with a cutoff of 570 eV (around which the plane waves fade out), a 2×2 mesh of k-points shifted from Γ by 0.5 and 0.5 of a step, Gaussian smearing of 0.01 eV and a dipole correction. Each gas is one molecule in a box, at the same cutoff. Structures were converged on r²SCAN+rVV10's own forces, to 0.03 eV/Å unless a doubt says otherwise, by our optimiser, in which a learned potential only chooses the next point. Each energy is then a single point with a search for lower electronic states, magnetic ones included. The values in HSE06-D3(BJ), rev-vdW-DF2, RPBE and ωB97M-V are such single points on r²SCAN+rVV10's structures, and not those methods' own minima or saddles. RPBE has no dispersion term, so can put a state that dispersion binds, as it does a large adsorbed molecule, far too high.", "search": "Paths were searched with the potential PET-MAD (PET-MAD-S 1.6, learned from r²SCAN without spin), with D3(BJ) added. From 4 choices of reacting atoms it relaxed 285 poses with the bonds half made, tried to climb from 40 of them to saddles, and drove the bonds from 20 other starts, and found 42 paths, repeats included. The choices were of these sorts: in place of an OH bonded to one Ti, with the molecule's hydrogen going straight to the OH; in place of an OH bonded to one Ti, with the acid's other oxygen binding. A second learned potential made 179 further searches for saddles and relaxed 200 poses of the adsorbed gas. The path that is given began as the second potential's proposal. 7 of the lowest paths were then tried in DFT. The record gives one that runs downhill from the gas if there is one, and otherwise the lowest, preferring those without side reactions. Each saddle has a negative curvature in DFT, and was followed down on both sides. A lower path, or another reaction altogether, may exist. Any barrier between the gas and the path's start wasn't searched for in DFT.", "zero_point_terms": "They are harmonic, from the vibrations of 15 atoms at and around the reacting bonds, with all the others held. Each is for r²SCAN+rVV10's own states, and needn't suit a method whose value is between others.", "warnings": "The optimiser's points go through the program's interface for dynamics, which can warn of a trajectory's energy whenever the search jumps to an unrelated structure. A real change of electronic state at a given structure shows against its single point, and is then listed as a doubt."}, "known_errors": ["This sort of step hasn't been checked against measurements. Where 17 of our saddles' energies from the gas were set against experiments, mostly for small molecules on silicon and metals, r²SCAN+rVV10 was off by 0.38 eV on average (70% of their mean size), and too low in 16. On the same structures the error was 0.30 eV (55%) in rev-vdW-DF2, 0.28 eV (51%) in RPBE.", "In 97 random steps of this kind, searched with one potential, a second search with twice the tries found a path more than 0.1 eV lower, or one with no barrier, in 16, where barriers averaged 0.9 eV. Three slower ones hadn't ended, and neither search can find a mechanism that wasn't among its routes.", "On our structures, mostly of non-metals, VASP's single points repeated 133 of r²SCAN+rVV10's barriers to 0.008 eV on average (1% of their mean size), and 159 reaction energies to 0.012 eV (1%). A finer k-mesh moved such values by under 0.01 eV on average (under 1%), and by 0.17 eV at most.", "Energies are electronic ones, extrapolated to no smearing, with no zero-point, thermal or entropy terms and no spin–orbit coupling. They hold for this slab and coverage, and the slab's size wasn't varied for this case."], "doubts": ["Some of these results are doubtful; see the notes after them."], "reacting_bonds": {"site_and_mechanism": "in place of an OH bonded to one Ti, with the molecule's hydrogen going straight to the OH", "bonds_to_form": ["H134–O119", "Ti108–O127"], "bonds_to_break": ["O127–H134"], "bonds_free_to_break_or_stay": ["Ti108–O119"]}, "outcome": "One saddle was found on the path. The path's largest rise is from the adsorbed complex to the products apart.", "values": [{"quantity": "barrier, for a later part of the step", "definition": "The energy of the saddle less that of the adsorbed complex.", "eV": {"r²SCAN+rVV10": 0.11, "HSE06-D3(BJ)": 0.18, "rev-vdW-DF2": 0.23, "RPBE": 0.57, "ωB97M-V": 0.04}, "agreement": "The slab's 4 methods with dispersion span 0.19 eV, or 173% of r²SCAN+rVV10's value.", "zero_point_term_to_add_eV": {"r²SCAN+rVV10": 0.01}}, {"quantity": "saddle's energy from the gas, for a later part of the step", "definition": "The energy of the saddle less that of the reactants apart. It's negative where the saddle lies below the gas's level.", "eV": {"r²SCAN+rVV10": -0.85, "HSE06-D3(BJ)": -0.74, "rev-vdW-DF2": -0.59, "RPBE": 0.36, "ωB97M-V": -0.81}, "agreement": "The slab's 4 methods with dispersion agree on the sign, and span 0.26 eV, or 31% of r²SCAN+rVV10's value. RPBE, without dispersion, has the opposite sign to r²SCAN+rVV10.", "zero_point_term_to_add_eV": {"r²SCAN+rVV10": 0.02}}, {"quantity": "reverse barrier, for a part of the step", "definition": "The energy of the saddle less that of the path's end.", "eV": {"r²SCAN+rVV10": 0.03, "HSE06-D3(BJ)": -0.04, "rev-vdW-DF2": 0.01, "RPBE": -0.11, "ωB97M-V": 0.0}, "agreement": "The slab's 4 methods with dispersion lie on both sides of zero, and span 0.07 eV.", "zero_point_term_to_add_eV": {"r²SCAN+rVV10": -0.02}}, {"quantity": "largest rise", "definition": "Each method's own largest rise from one state to a later one, between the reactants and the products, among the states that it calculated. In r²SCAN+rVV10 it's from the adsorbed complex to the products apart.", "eV": {"r²SCAN+rVV10": 0.89, "HSE06-D3(BJ)": 0.96, "rev-vdW-DF2": 0.88, "RPBE": 0.74, "ωB97M-V": 0.73}, "agreement": "The slab's 4 methods with dispersion span 0.23 eV, or 26% of r²SCAN+rVV10's value.", "zero_point_term_to_add_eV": {"r²SCAN+rVV10": -0.08}}, {"quantity": "adsorption energy", "definition": "The energy of the adsorbed complex less that of the reactants apart. It's negative where the gas binds, before it reacts. Only places near the reacting sites were searched.", "eV": {"r²SCAN+rVV10": -0.97, "HSE06-D3(BJ)": -0.92, "rev-vdW-DF2": -0.83, "RPBE": -0.21, "ωB97M-V": -0.85}, "agreement": "The slab's 4 methods with dispersion agree on the sign, and span 0.14 eV, or 14% of r²SCAN+rVV10's value. RPBE, without dispersion, has the same sign as r²SCAN+rVV10.", "zero_point_term_to_add_eV": {"r²SCAN+rVV10": 0.02}}, {"quantity": "reaction energy", "definition": "The energy of the products apart less that of the reactants apart. It's negative where the step releases energy. The surface after was relaxed from this path's end, and may not be in its lowest form.", "eV": {"r²SCAN+rVV10": -0.08, "HSE06-D3(BJ)": 0.04, "rev-vdW-DF2": 0.06, "RPBE": 0.54, "ωB97M-V": -0.12}, "agreement": "The slab's 4 methods with dispersion disagree on the sign, and span 0.18 eV. RPBE, without dispersion, has the opposite sign to r²SCAN+rVV10.", "zero_point_term_to_add_eV": {"r²SCAN+rVV10": -0.06}}, {"quantity": "reaction energy to the lowest product found", "definition": "The same equation's energy, to the lowest product of a separate search over sites and conformers, which a learned potential proposed and DFT relaxed. No path to that product was calculated. This case's series take this value. Its route or site, before it relaxed: in place of an OH bonded to one Ti, with the molecule's hydrogen going straight to the OH. In it Ti108 is bonded to O112, O127, O96, O97 and O90; O127 is bonded to C128 and Ti108.", "eV": {"r²SCAN+rVV10": -0.13, "HSE06-D3(BJ)": -0.1, "rev-vdW-DF2": -0.04, "RPBE": 0.29, "ωB97M-V": -0.14}, "agreement": "The slab's 4 methods with dispersion agree on the sign, and span 0.10 eV, or 77% of r²SCAN+rVV10's value. RPBE, without dispersion, has the opposite sign to r²SCAN+rVV10."}, {"quantity": "reaction energy before anything leaves", "definition": "The energy of the path's end less that of the reactants apart.", "eV": {"r²SCAN+rVV10": -0.89, "HSE06-D3(BJ)": -0.69, "rev-vdW-DF2": -0.6, "RPBE": 0.47, "ωB97M-V": -0.81}, "agreement": "The slab's 4 methods with dispersion agree on the sign, and span 0.29 eV, or 33% of r²SCAN+rVV10's value. RPBE, without dispersion, has the opposite sign to r²SCAN+rVV10.", "zero_point_term_to_add_eV": {"r²SCAN+rVV10": 0.04}}, {"quantity": "desorption energy of what leaves", "definition": "The energy of the products apart less that of the path's end. It includes the surface's relaxation afterwards, and no barrier to it was searched for.", "eV": {"r²SCAN+rVV10": 0.81, "HSE06-D3(BJ)": 0.74, "rev-vdW-DF2": 0.66, "RPBE": 0.06, "ωB97M-V": 0.7}, "agreement": "The slab's 4 methods with dispersion agree on the sign, and span 0.15 eV, or 19% of r²SCAN+rVV10's value. RPBE, without dispersion, has the same sign as r²SCAN+rVV10.", "zero_point_term_to_add_eV": {"r²SCAN+rVV10": -0.1}}], "notes": ["No rate is given, since the barrier or the vibrations that were calculated don't support one."], "states": {"about": "All of these are r²SCAN+rVV10's, unless a key names another method. An atom's number is its place in the cell, and a bonded neighbour is any atom within about 1.3 times the sum of the covalent radii, which at a saddle can be a mere contact. Energies count from the surface before the step, with any arriving gas far away. An imaginary wavenumber is from DFT's curvature along a direction that the optimiser's model gave, so its size is a lower limit. Stiff vibrations are the harmonic ones above 1300 cm⁻¹, of the atoms around the reacting bonds alone. A slab's gap and edges are those of the whole thin slab at its k-points, surface states and underside included, so they aren't the material's own. Those points omit Γ, so they can overstate even the slab's gap, and serve only to compare states. Where a molecule has no bound empty level, its LUMO is a state of its box. The dipole is the whole cell's, and is positive where its positive end is on top.", "in_order": [{"state": "the surface before the step", "is": "a minimum", "lengths_Å": {"Ti108–O119": 1.75}, "stiff_vibrations_per_cm": [3104], "bonded_neighbours_Å": {"Ti108": "O119 1.75, O112 1.81, O96 1.97, O97 1.99, O90 2.03", "O119": "H122 0.99, Ti108 1.75"}, "bader_charges_e": {"Ti108": 2.31, "O119": -1.13}, "gap_eV": {"r²SCAN+rVV10": 3.1, "HSE06-D3(BJ)": 4.25}, "band_edges_from_the_vacuum_eV": {"r²SCAN+rVV10": {"highest_filled": -8.0, "lowest_empty": -4.9}, "HSE06-D3(BJ)": {"highest_filled": -8.79, "lowest_empty": -4.54}}, "dipole_e_Å": 0.01}, {"state": "the arriving gas", "is": "a molecule of C₂HO₂F₃", "lengths_Å": {"O127–H134": 0.97}, "stiff_vibrations_per_cm": [1405, 1850, 3725], "bonded_neighbours_Å": {"O127": "H134 0.97, C128 1.34", "H134": "O127 0.97"}, "bader_charges_e": {"O127": -1.14, "H134": 0.61}, "homo_lumo_gap_eV": {"r²SCAN+rVV10": 5.75, "HSE06-D3(BJ)": 7.22}}, {"state": "the adsorbed complex", "is": "a minimum off the path, the lowest that was found with the gas whole, which may lie at another site", "energy_eV": -0.97, "lengths_Å": {"O127–H134": 1.03, "H134–O123": 1.5, "O129–H121": 1.8}, "stiff_vibrations_per_cm": [1378, 1524, 1717, 2517, 3072], "bonded_neighbours_Å": {"H121": "O116 0.98", "O123": "H126 1.00, Ti106 1.82", "O127": "H134 1.03, C128 1.29", "O129": "C128 1.22", "H134": "O127 1.03"}, "bader_charges_e": {"H121": 0.64, "O123": -1.2, "O127": -1.2, "O129": -1.24, "H134": 0.66, "sum over the atoms from the gas": -0.03}, "gap_eV": {"r²SCAN+rVV10": 3.1, "HSE06-D3(BJ)": 4.25}, "dipole_e_Å": -0.19}, {"state": "the path's start", "is": "a minimum", "energy_eV": -0.95, "lengths_Å": {"H134–O119": 0.99, "Ti108–O127": 3.54, "O127–H134": 1.64, "Ti108–O119": 1.99}, "other_bonds_since_the_reactants": "Ti101–O129 formed"}, {"state": "the saddle", "is": "a saddle", "energy_eV": -0.85, "lengths_Å": {"H134–O119": 0.97, "Ti108–O127": 2.71, "O127–H134": 1.84, "Ti108–O119": 2.03}, "angles_deg": {"O127–H134–O119": 127, "Ti108–O119–H134": 106, "H134–O127–Ti108": 63, "O119–Ti108–O127": 63}, "imaginary_wavenumber_per_cm": 36, "stiff_vibrations_per_cm": [1423, 1625, 1683, 2385, 3639], "bonded_neighbours_Å": {"Ti108": "O112 1.69, O90 1.95, O97 1.96, O96 1.98, O119 2.03", "O119": "H134 0.97, H122 1.04, Ti108 2.03", "O127": "C128 1.23", "H134": "O119 0.97"}, "bader_charges_e": {"Ti108": 2.31, "O119": -1.25, "O127": -1.24, "H134": 0.64}, "gap_eV": {"r²SCAN+rVV10": 2.77, "HSE06-D3(BJ)": 3.98}, "dipole_e_Å": 0.06, "other_bonds_since_the_reactants": "Ti101–O129 formed"}, {"state": "the path's end", "is": "a minimum", "energy_eV": -0.89, "lengths_Å": {"H134–O119": 0.97, "Ti108–O127": 2.28, "O127–H134": 1.98, "Ti108–O119": 2.06}, "stiff_vibrations_per_cm": [1453, 1635, 1663, 2395, 3750], "bonded_neighbours_Å": {"Ti108": "O112 1.70, O97 1.97, O90 2.00, O96 2.02, O119 2.06, O127 2.28", "O119": "H134 0.97, H122 1.04, Ti108 2.06", "O127": "C128 1.24, Ti108 2.28", "H134": "O119 0.97"}, "bader_charges_e": {"Ti108": 2.31, "O119": -1.23, "O127": -1.24, "H134": 0.62}, "gap_eV": {"r²SCAN+rVV10": 2.97, "HSE06-D3(BJ)": 4.14}, "dipole_e_Å": 0.18, "other_bonds_since_the_reactants": "Ti101–O129 formed"}, {"state": "the surface after the step", "is": "a minimum", "lengths_Å": {"Ti108–O127": 2.07}, "stiff_vibrations_per_cm": [1452, 1594], "bonded_neighbours_Å": {"Ti108": "O112 1.68, O96 1.93, O97 1.98, O90 1.99, O127 2.07", "O127": "C128 1.25, Ti108 2.07"}, "bader_charges_e": {"Ti108": 2.29, "O127": -1.23}, "gap_eV": {"r²SCAN+rVV10": 2.91, "HSE06-D3(BJ)": 4.07}, "band_edges_from_the_vacuum_eV": {"r²SCAN+rVV10": {"highest_filled": -7.79, "lowest_empty": -4.88}, "HSE06-D3(BJ)": {"highest_filled": -8.58, "lowest_empty": -4.51}}, "dipole_e_Å": 0.03, "other_bonds_since_the_reactants": "Ti101–O129 formed"}, {"state": "the leaving gas", "is": "a molecule of H₂O", "lengths_Å": {"H134–O119": 0.96}, "stiff_vibrations_per_cm": [1642, 3812, 3913], "bonded_neighbours_Å": {"O119": "H134 0.96, H122 0.96", "H134": "O119 0.96"}, "bader_charges_e": {"O119": -1.14, "H134": 0.57}, "homo_lumo_gap_eV": {"r²SCAN+rVV10": 7.22, "HSE06-D3(BJ)": 7.97}}]}, "structures": {"about": "Positions in Å of the reacting groups and the atoms that hold them, with the vacuum along +z. The slab is periodic in its plane, so two bonded atoms may be printed a cell apart. The minima and saddles are r²SCAN+rVV10's.", "the path's start": "O90 7.55 5.57 13.47; O96 9.46 5.58 15.06; O97 5.65 5.56 15.13; Ti101 7.50 9.49 15.56; Ti108 7.58 5.90 15.39; O112 7.56 7.57 15.61; O119 7.73 5.23 17.26; H122 7.51 4.26 17.37; O127 6.90 7.29 18.57; C128 6.59 8.44 18.31; O129 7.10 9.26 17.48; C130 5.44 9.09 19.13; F131 4.54 9.67 18.31; F132 4.80 8.21 19.89; F133 5.93 10.06 19.93; H134 7.43 5.87 17.94", "the saddle": "O90 7.54 5.56 13.55; O96 9.46 5.53 15.07; O97 5.66 5.63 15.15; Ti101 7.47 9.46 15.50; Ti108 7.57 5.94 15.46; O112 7.81 7.61 15.50; O119 7.87 4.96 17.21; H122 7.62 3.95 17.16; O127 6.34 6.94 17.66; C128 6.28 8.13 17.95; O129 6.83 9.13 17.38; C130 5.41 8.56 19.16; F131 4.39 9.32 18.72; F132 4.90 7.51 19.80; F133 6.13 9.29 20.03; H134 7.31 5.39 17.87", "the path's end": "O90 7.54 5.55 13.59; O96 9.47 5.55 15.08; O97 5.65 5.62 15.14; Ti101 7.50 9.46 15.45; Ti108 7.55 5.97 15.55; O112 7.88 7.63 15.41; O119 8.09 4.87 17.21; H122 7.78 3.89 17.11; O127 6.48 6.76 17.39; C128 6.33 7.93 17.78; O129 6.81 9.00 17.33; C130 5.42 8.14 19.02; F131 4.55 9.14 18.80; F132 4.73 7.05 19.32; F133 6.18 8.47 20.08; H134 7.60 5.23 17.97"}, "notes_on_the_results": {"doubts": ["At the path's start O127–H134 parted already. No saddle was located for that, and one may lie higher."]}, "run_times": ["search for the step's paths with the learned potential PET-MAD and D3(BJ) (134 atoms): 8,573 s on 16 vCPUs (AMD EPYC).", "first guesses at the step's saddles with the learned potential PET-MAD and D3(BJ) (134 atoms): 489 s on 16 vCPUs (Intel Xeon).", "searches for saddles and their ends with a learned potential, and not DFT, 3 runs (134 atoms): 17 to 204 s each on one shared H100.", "turning groups about their bonds, with no energies: 2 s on 4 vCPUs (Intel Xeon).", "relaxations with a learned potential, and not DFT, 2 runs (131 to 134 atoms): 50 to 66 s each on one shared H100.", "checks of the proposed structures with the learned potential PET-MAD and D3(BJ), 2 runs (134 atoms): 89 to 538 s each on 8 vCPUs (AMD EPYC).", "r²SCAN+rVV10 relaxation in our DFT code, with the learned potential PET-MAD choosing the steps, 11 runs (126 to 134 atoms): 118 to 364 s each on 16 vCPUs (AMD EPYC, Intel Xeon).", "r²SCAN+rVV10 single point in our DFT code, with a search for lower electronic states, 14 runs (126 to 134 atoms): 269 to 953 s each on 16 vCPUs (AMD EPYC, Intel Xeon, Intel Xeon 6975P-C).", "r²SCAN+rVV10 relaxation of a molecule in our DFT code, with the learned potential PET-MAD choosing the steps, 2 runs (3 to 8 atoms): 25 to 41 s each on 8 vCPUs (AMD EPYC, Intel Xeon).", "r²SCAN+rVV10 single point of a molecule in our DFT code, with a search for lower electronic states, 2 runs (3 to 8 atoms): 27 to 31 s each on 8 vCPUs (AMD EPYC, Intel Xeon).", "r²SCAN+rVV10 search for saddles and their ends in our DFT code, with the learned potential PET-MAD choosing the steps (134 atoms): 5,012 s on 16 vCPUs (AMD EPYC).", "search for the lowest product with the learned potential PET-MAD and D3(BJ) (134 atoms): 951 s on 16 vCPUs (AMD EPYC).", "rev-vdW-DF2 single point in our DFT code, with a search for lower electronic states, 2 runs (126 to 131 atoms): 142 to 158 s each on 16 vCPUs (AMD EPYC, AMD EPYC 9R45).", "RPBE single point in our DFT code, with a search for lower electronic states, 2 runs (126 to 131 atoms): 102 to 116 s each on 16 vCPUs (AMD EPYC).", "a run of our DFT code that needed more memory, 5 runs (126 to 131 atoms): 352 to 5,175 s each on 16 vCPUs (AMD EPYC, Intel Xeon).", "HSE06-D3(BJ) single point in our DFT code, with a search for lower electronic states (131 atoms): 1,684 s on 32 vCPUs (AMD EPYC 9755).", "ωB97M-V single point in our DFT code, with a search for lower electronic states, 2 runs (126 to 131 atoms): 112 to 129 s each on one H100.", "rev-vdW-DF2 single point of a molecule in our DFT code, with a search for lower electronic states, 2 runs (3 to 8 atoms): 19 to 32 s each on 8 vCPUs (AMD EPYC, Intel Xeon).", "RPBE single point of a molecule in our DFT code, with a search for lower electronic states, 2 runs (3 to 8 atoms): 16 s each on 8 vCPUs (AMD EPYC, Intel Xeon).", "HSE06-D3(BJ) single point of a molecule in our DFT code, with a search for lower electronic states, 2 runs (3 to 8 atoms): 32 to 36 s each on 8 vCPUs (AMD EPYC, Intel Xeon).", "ωB97M-V single point of a molecule in our DFT code, with a search for lower electronic states, 2 runs (3 to 8 atoms): 89 to 100 s each on 8 vCPUs (AMD EPYC, Intel Xeon).", "HSE06-D3(BJ) single point in our DFT code, with a search for lower electronic states (126 atoms): 1,609 s on 16 vCPUs (AMD EPYC).", "rev-vdW-DF2 single points on 4 structures in our DFT code, with a search for lower electronic states (134 atoms): 2,600 s on 16 vCPUs (Intel Xeon).", "RPBE single points on 4 structures in our DFT code, with a search for lower electronic states (134 atoms): 1,069 s on 16 vCPUs (Intel Xeon).", "HSE06-D3(BJ) single points on 4 structures in our DFT code, with a search for lower electronic states (134 atoms): 147 s on one H100.", "ωB97M-V single points on 4 structures in our DFT code, with a search for lower electronic states (134 atoms): 483 s on one H100.", "r²SCAN+rVV10 force constants by finite differences in our DFT code, 5 runs (126 to 134 atoms): 1,590 to 5,207 s each on 16 vCPUs (AMD EPYC, Intel Xeon).", "r²SCAN+rVV10 force constants by finite differences in our DFT code, 2 runs (3 to 8 atoms): 93 to 148 s each on 8 vCPUs (AMD EPYC, Intel Xeon)."]}